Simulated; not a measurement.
{"formula": "FrLiLa2O4", "space_group": "Cmcm", "property": "refractive index and optical absorption", "method": {"name": "r²SCAN by independent particles, moved to HSE06's gap, without excitons, local fields, phonons or spin–orbit coupling", "program": "dft", "known_error": "In our tests on 54 crystals with direct gaps over 1.2 eV, it missed the refractive index measured below the gap by 3% on average, while Abbe numbers were about a quarter too high, and absorption near the edge was often only half the measured."}, "notes": ["r²SCAN misplaces the f levels of La, so the transitions from or to them are unreliable.", "Coordinates of k are in the reciprocal axes of the conventional cell.", "The remaining notes are on the crystal's structure and ground state.", "Nearly all the compounds of Fr from which the hull is built are copies of like elements' compounds, so a missing competing phase is likelier than usual.", "The gap in r²SCAN is typically 20 to 30% too narrow, by our tests."], "caution": "Some of these results are doubtful; see the notes after them.", "structure": {"cell": {"a": 3.752, "b": 12.697, "c": 12.139}, "sites": [["Fr", "4c", 0, 0.0989, 0.25], ["Li", "4c", 0, 0.8153, 0.25], ["La", "8f", 0, 0.3661, 0.0568], ["O", "4a", 0, 0, 0], ["O", "4c", 0, 0.3854, 0.25], ["O", "8f", 0, 0.2442, 0.5986]], "relaxed_in": "r²SCAN", "starting_structure": "a guess, made by putting other elements into another crystal's structure, with its cell estimated from like compounds, by learned potentials and a fit to DFT's volumes"}, "values": {"refractive_index_at_long_wavelengths": 1.94, "electronic_permittivity": 3.78, "refractive_index_at_589_nm": 1.98, "refractive_index_at_589_nm_by_polarisation": {"along a": 1.99, "along b": 1.97, "along c": 1.99}, "birefringence_at_long_wavelengths": 0.024, "birefringence_at_589_nm": 0.026, "abbe_number": 35, "onset_of_direct_absorption_at_1_per_μm_eV": 4.88, "onset_above_band_gap_eV": 0.4, "onset_of_direct_absorption_at_10_per_μm_eV": 5.38, "direct_absorption_at_589_nm_per_μm": 0, "efficiency_of_an_ideal_solar_cell_0.5_μm_thick_by_direct_absorption_percent": 0.0}, "ground_state": {"method": "r²SCAN", "program": "dft", "energy_above_hull_meV_per_atom": 0, "magnetic_order": "none"}, "notes_on_the_results": {"notes": ["Every transition is moved up by 0.90 eV, which makes the least direct gap 4.55 eV, as in HSE06. The band gap in HSE06 is 4.48 eV, and without phonons nothing is absorbed between the two.", "The transition across r²SCAN's least direct gap, at the zone-boundary point k = (0, 1, 0), is weak: its Kane energy 2|p|²/m is 0.07 eV, as a mean over polarisations (0.00 along a, 0.00 along b and 0.22 along c). The first transition at that point whose mean Kane energy is 1 eV or more lies 0.77 eV higher.", "Direct absorption that is under 1 per μm, but can still matter in a thick piece, begins at the least direct gap of 4.55 eV.", "Some polarisation reaches 1 per μm at 4.81 eV, and at 5.05 eV all of them do, a spread of 0.24 eV. By axis, it is first reached at 4.88 eV along a, 4.81 eV along b and 5.05 eV along c.", "Up to 12 eV, the mean ε₂, smoothed by 0.1 eV, has peaks of 4.6 at 7.5 eV, 4.6 at 9.4 eV and 4.3 at 11.2 eV.", "Spin–orbit coupling, which is left out, narrows the least direct gap by 0.10 eV, and may move the onsets by as much.", "The onsets share the error of HSE06's gap. In our tests on crystals other than halides to which it gave 4 to 6 eV, HSE06 missed 14 measured band gaps by 0.4 eV on average, nearly always too narrow, and 28 edges of absorption by as much, either way."]}, "run_times": {"this_property": ["HSE06 single point with band energies (16 atoms, 24 k-points, bands at 3 k-points): 18 s on 16 vCPUs (Intel Xeon).", "r²SCAN single point with independent-particle optics, 2 runs (16 atoms, 80 k-points): 20 s (1 k-point for the optics, 80 empty bands) and 10 min (106 empty bands, k·p interpolation between the k-points) on 4 vCPUs (AMD EPYC).", "Together these used 46 vCPU-minutes."]}}